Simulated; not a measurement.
{"formula": "CaMg30MnO32", "space_group": "P4/mmm", "property": "magnetic ground state among collinear orders", "method": {"name": "r²SCAN+U (U = 1.7 eV on Mn)", "program": "dft", "known_error": "On oxides and halides with a U in our tests, it told rightly whether a magnet has a net moment or is an antiferromagnet in 158 of 184, missed measured ordered moments by 0.3 μB on average, and gave an order to 10 of 11 that really have none. Its competing phases and elements may have used any of our builds. Put on one zero, their energies agreed within 0.13 meV per atom in nine of ten, but about one magnetic run in fifty ended in another state."}, "notes": ["The moments are spins alone, and a site's is that within a sphere whose radius is about 0.4 of its atom's shortest bond.", "A label such as O2 counts that element's sites, in the structure's order.", "In our tests on oxides of divalent Mn or Ni, the gap in r²SCAN with a U was mostly too narrow, by up to 1.8 eV."], "caution": "Some of these results are doubtful; see the notes after them.", "values": {"magnetic_order": "ferromagnetic", "kind_of_order_is_decided_in_this_method": false, "net_moment_μB_per_formula_unit": 5.0, "magnetisation_T": 0.096, "site_moments_μB": {"Mn": 4.2, "O2": 0.04, "O6": 0.04}}, "structure": {"cell": {"a": 8.474, "c": 8.474}, "sites": [["Ca", "1a", 0, 0, 0], ["Mg", "1b", 0, 0, 0.5], ["Mg", "1d", 0.5, 0.5, 0.5], ["Mg", "2e", 0, 0.5, 0.5], ["Mg", "2f", 0, 0.5, 0], ["Mg", "4j", 0.2521, 0.2521, 0], ["Mg", "4k", 0.2503, 0.2503, 0.5], ["Mg", "8s", 0.253, 0, 0.2531], ["Mg", "8t", 0.2493, 0.5, 0.2514], ["Mn", "1c", 0.5, 0.5, 0], ["O", "2g", 0, 0, 0.2627], ["O", "2h", 0.5, 0.5, 0.2571], ["O", "4i", 0, 0.5, 0.2531], ["O", "4l", 0.262, 0, 0], ["O", "4m", 0.2519, 0, 0.5], ["O", "4n", 0.2454, 0.5, 0], ["O", "4o", 0.2497, 0.5, 0.5], ["O", "8r", 0.2501, 0.2501, 0.2498]], "relaxed_in": "r²SCAN+U (U = 1.7 eV on Mn)", "starting_structure": "a calculated one from the Materials Project"}, "ground_state": {"method": "r²SCAN+U", "program": "dft", "energy_above_hull_meV_per_atom": 20}, "notes_on_the_results": {"notes": ["The magnetic order is undecided, since the lowest states are too close to rank with confidence. One of them has opposed spins and no net moment, and the values are for another. The spins lie 8.5 Å or more apart and hardly couple, so they would be paramagnetic at all but the lowest temperatures.", "This is the lowest state found from six collinear starts. With the full k-points, and relaxed only where that promised a gain, the best other state, in which the share of Mn–Mn pairs that are opposed is all at 8.47 Å, lies within 0.1 meV per Mn of it. The gap depends on the order: in r²SCAN+U and on the same k-points, another state, with opposed spins and no net moment, has a gap that is 0.06 eV wider."]}}